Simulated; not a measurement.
{"material": "amorphous Zr₆₀Hf₂₅Al₁₅ oxide", "nominal_atomic_percent": {"Al": 5.13, "Hf": 8.55, "O": 65.81, "Zr": 20.51}, "how_its_cells_were_made": "The learned potential PET-MAD-S 1.6 cooled 6 melts of about 99 atoms (starting temperature 4100 to 4400 K) at 91 to 97 K/ps, with its pressure corrected to DFT's, to 45% of their starting temperature, and then to 300 K in a few ps. VASP, in r²SCAN+rVV10 without spin, then relaxed each glass's atoms and volume at 0 K. Springs kept the hot anions from pairing. So fast a quench leaves more disorder than a real glass has, and the composition may really crystallise or unmix.", "cell": "Number 5 of 6. One cell's values scatter about the glass's.", "atoms_in_the_cell": {"Al": 6, "Hf": 8, "O": 65, "Zr": 20}, "structure": {"method": "A learned potential's quench, last relaxed in r²SCAN+rVV10 by our DFT code.", "cubic_cell_side_angstrom": 10.594, "positions_angstrom": {"Al": [[0.64, 10.1, 6.73], [3.05, 4.16, 8.03], [9.88, 10.19, 10.27], [5.96, 3.23, 6.78], [5.02, 9.81, 1.08], [8.76, 2.82, 4.96]], "Hf": [[3.71, 4.15, 5.07], [2.38, 6.84, 2.83], [4.46, 0.24, 6.18], [8.05, 10.04, 5.9], [4.37, 1.5, 9.63], [6.57, 7.07, 0.65], [6.25, 4.34, 9.44], [9.27, 4.07, 10.58]], "O": [[1.75, 0.37, 2.64], [4.7, 8.72, 6.33], [9.59, 6.41, 6.62], [2.3, 8.26, 8.65], [5.96, 2.33, 8.48], [9.53, 6.04, 9.38], [3.74, 0.07, 4.27], [10.09, 3.61, 6.03], [7.13, 10.55, 7.82], [3.65, 8.88, 2.16], [8.68, 5.9, 4.08], [7.87, 2.55, 0.69], [8.48, 7.48, 1.44], [3.59, 5.28, 3.45], [1.05, 0.15, 10.16], [4.74, 2.26, 5.94], [0.9, 1.21, 7.39], [1.62, 7.72, 0.67], [5.05, 5.74, 10.4], [6.33, 8.77, 2.1], [10.49, 3.73, 8.84], [2.31, 3.64, 6.52], [6.05, 7.11, 4.64], [7.11, 8.14, 7.0], [3.24, 7.94, 4.41], [9.55, 1.0, 9.17], [4.84, 4.39, 7.81], [5.16, 3.08, 0.22], [4.67, 7.27, 8.24], [4.33, 0.09, 8.2], [6.16, 10.23, 5.05], [3.57, 5.97, 6.16], [9.93, 8.58, 9.52], [2.43, 2.72, 4.15], [2.87, 5.8, 1.14], [5.34, 0.6, 2.25], [2.81, 2.66, 9.03], [8.07, 3.41, 8.99], [10.33, 9.4, 1.31], [5.88, 0.15, 10.23], [7.16, 5.61, 7.87], [0.12, 2.77, 0.71], [0.88, 8.21, 3.21], [8.73, 1.19, 5.58], [2.52, 10.0, 6.39], [2.68, 3.12, 1.63], [8.25, 10.41, 0.37], [7.63, 3.34, 3.67], [3.5, 0.43, 0.61], [8.88, 8.77, 4.3], [5.7, 4.65, 5.45], [7.67, 3.44, 6.36], [9.61, 9.38, 7.07], [4.89, 8.4, 10.51], [5.0, 3.08, 3.02], [7.5, 5.23, 0.2], [10.36, 5.26, 1.28], [5.93, 5.79, 2.21], [0.55, 0.29, 5.09], [7.26, 7.96, 9.56], [10.34, 2.79, 3.76], [0.94, 5.67, 3.67], [7.99, 0.61, 3.03], [2.44, 5.51, 8.88], [0.98, 8.24, 5.86]], "Zr": [[1.89, 9.65, 4.29], [2.85, 7.84, 6.81], [5.67, 6.5, 6.66], [0.82, 3.75, 2.39], [0.94, 2.31, 5.55], [8.79, 7.65, 8.11], [1.85, 9.73, 1.08], [10.2, 7.18, 0.42], [9.07, 4.54, 7.49], [3.54, 1.53, 2.66], [5.79, 9.08, 8.59], [5.12, 8.78, 3.96], [6.88, 5.29, 3.86], [7.61, 1.22, 9.47], [10.15, 7.09, 4.66], [8.47, 9.46, 2.27], [6.86, 2.01, 2.32], [4.33, 4.51, 1.55], [3.24, 6.94, 9.91], [0.81, 2.01, 9.28]]}}, "density": {"method": "The volume that VASP's r²SCAN+rVV10 gave after the learned potential's quench.", "known_error": "It was 4% from the measured density (root mean square) in 45 oxide glasses and dense films.", "g_per_cm3": 6.22}, "thermal_conductivity": {"method": "Calculated by the harmonic theory of Allen and Feldman, in r²SCAN+rVV10 without spin, by our plane-wave PAW DFT code. That relaxed the cell's atoms again at its volume, to 0.003 eV/Å, and found its force constants by perturbation theory, at 500 eV and Γ. They were interpolated to 4×4×4 wavevectors, with the long-ranged forces of the Born charges. A mode's diffusivity sums its couplings to the others by the heat flux, and we gave that sum's delta function a Gaussian's standard deviation of 1.2 meV, which is four spacings of the lower half of the modes. The modes have Bose–Einstein statistics, and the structure is frozen at every temperature. Anharmonicity, the long free paths of sound waves, any electrons' heat and a film's interfaces are left out.", "known_error": "It usually reads low, and it failed its check on films. For about 55 bulk oxide glasses at room temperature, it gave a median 0.8 of the measured value, and 0.65 to 1.1 for eight in ten. About a quarter of those were measured as diffusivities, which we multiplied by our own heat capacities. For 19 oxide and nitride films the median was 0.8 too, but that range was 0.5 to 1.6, and it predicted the changes between one laboratory's films no better than assuming none. In–Zn and In–Ga–Zn oxides read 0.45 to 0.75, and no oxide of Hf or Zr could be checked. Other temperatures are nearly unchecked, and the cold values can be much lower still, as Si₃N₄'s was at 100 K.", "at_300_k_w_per_m_k": 0.936, "along_x_y_and_z_at_300_k_w_per_m_k": [0.916, 0.98, 0.912], "by_temperature_w_per_m_k": {"100 K": 0.418, "150 K": 0.611, "200 K": 0.756, "250 K": 0.861, "300 K": 0.936, "400 K": 1.03, "500 K": 1.08, "600 K": 1.11}}, "dielectric_response": {"method": "Perturbation theory in r²SCAN+rVV10 by our DFT code, on a shifted 2×2×2 mesh, with the ions' part from the harmonic modes at Γ. One soft mode can dominate that part in a cell.", "known_error": "These weren't themselves checked against measurements. In 356 oxide cells both constants were a median 2% above those of a method in VASP, whose static constant erred by about 25% against measured oxides. That one was 1.6 to 1.8 times too high for five of nine films with much La or Zr, and only 0.4 to 0.6 of the four highest measured constants, those of Nb₂O₅, SrTa₂O₆, LaLuO₃ and a bismuth borate.", "electronic_dielectric_constant": 4.4, "static_dielectric_constant": 19.7, "mean_born_charges_e": {"Al": 3.08, "Hf": 4.97, "O": -2.46, "Zr": 5.08}}, "run_times": ["r²SCAN+rVV10 relaxation, perturbation theory with a field and Allen–Feldman sums in our DFT code (99 atoms): 541 s on 16 vCPUs (AMD EPYC)."]}